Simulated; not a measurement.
{"formula": "Zr2Pt2Zn15", "space_group": "R-3m", "property": "Bader charges", "method": {"name": "r²SCAN, with Bader's analysis of the density", "program": "our DFT code", "known_error": "In our tests on over 100 crystals, our DFT code's and VASP's mean charges of an element differed by 0.01 e in the median, and by about 0.3 e at most, in perchlorates, where our DFT code's match a calculation with all the electrons."}, "notes": ["Sites are numbered by element in the order of the structure's list, and are given only where an element's atoms differ by 0.05 e or more.", "A Bader charge is not an oxidation state: in a salt it's usually smaller, and in an alloy it also counts how the atoms share the space.", "Our own script averages the atoms' charges, and gives any maximum of the density on a bond between two like atoms of a non-metal or metalloid to those atoms.", "Electrons between the atoms, as in an electride, count as an atom's unless the density has a maximum there.", "The values leave out spin–orbit coupling."], "structure": {"cell": {"a": 8.728, "c": 12.8}, "sites": [["Zr", "6c", 0, 0, 0.3386], ["Pt", "6c", 0, 0, 0.1149], ["Zn", "9d", 0.5, 0, 0.5], ["Zn", "18f", 0.2912, 0, 0], ["Zn", "18h", 0.161, 0.839, 0.4828]], "relaxed_in": "r²SCAN", "starting_structure": "a calculated one from the Alexandria database"}, "values": {"mean_charges_e": {"Zr": 1.54, "Pt": -1.1, "Zn": -0.06}, "charges_of_unlike_sites_e": {"Zn1": 0.11, "Zn2": -0.09, "Zn3": -0.11}, "mean_basin_volumes_Å3": {"Zr": 16.3, "Pt": 20.7, "Zn": 13.8}}, "ground_state": {"method": "r²SCAN", "program": "our DFT code", "energy_above_hull_meV_per_atom": 38, "magnetic_order": "none"}, "run_times": {"this_property": ["Our DFT code, r²SCAN single point with Bader charges (19 atoms, 400 k-points): 17 s on 16 vCPUs (AMD EPYC)."]}}